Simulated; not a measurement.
{"formula": "HfO2", "crystal": "monoclinic HfO2", "space_group": "P2_1/c", "property": "how much a point defect lowers the lattice thermal conductivity", "of": {"defect": "F on O's site", "site": "4e (0.4295, 0.1655, 0.6568)", "charge": 1, "unpaired_electrons": 0, "guest's_distance_from_that_site_in_r²SCAN_Å": 0.06, "masses_amu": {"F": 19.0, "O": 16.0}, "1e20_per_cm3_as_percent_of_the_atoms": 0.11}, "series": ["Defects on O's site in monoclinic HfO2, at a charge of +1, as scatterers of heat", "F on O's site in monoclinic HfO2, at each charge, as a scatterer of heat", "F on O's site in different crystals, at a charge of +1, as a scatterer of heat"], "method": {"programs": "VASP 6.6.1 for the forces, phono3py 4.13 for three-phonon scattering and the Boltzmann equation, FourPhonon 1.3 for four-phonon scattering, and our own scripts for the sum over the three lowest branches, isotope scattering (by Tamura's formula), relaxations, force constants and T-matrix", "steps": ["The defect's spin and starting structure were taken from a separate search of ours in VASP, among several structures.", "It was relaxed in r²SCAN in supercells of 72 and 144 sites, and from r²SCAN's structure in HSE06 and in PBEsol in 72, each at that method's own lattice constants, in a uniform background charge. Its distances and stretching constants are given for the large supercell in r²SCAN, and for the small one in the other two.", "In each of those, force constants were calculated for the guest and its first neighbours, and for any far-moved or spin-bearing atoms and their neighbours, by moves of ±0.02 Å, with symmetry used for equivalent atoms. In r²SCAN's small supercell that was done for the nearest 14 atoms, out to about the second neighbours, and every method takes the outer ones' part from there. HSE06 and PBEsol take the change from the small supercell to the large one from r²SCAN. Further out, to about 9 Å, the change in the force constants comes from the defect's strain and the pure crystal's third-order constants.", "Each phonon's rate of scattering is the T-matrix's, which holds to all orders for one defect in an endless crystal (after Mingo and others, 2010). It's averaged over the defect's orientations, multiplied by the concentration, and added to the phonon's other rates. A rate that is given for a frequency is a weighted mean over the phonons within about 12% of it, each scaled to it as the fourth power (or within about 20% and as the square, for the pure crystal's). So near a sharp resonance it can be far from the rate at that very frequency. Mass and bonds interfere, so their separate parts don't add up to the whole. A resonance here is a frequency at which one scattering channel's phase shift rises through an odd multiple of π/2, where that channel scatters as strongly as it can. It may be sharp or very broad, and is counted only if the shift goes on by at least 0.1π before it falls back. The shifts are found with the crystal's spectrum smoothed over about 0.2% of its highest frequency, so a resonance that needs a sharper feature of that spectrum, such as a flat band's edge, isn't counted. In 200 tests on coarser grids of frequencies and wavevectors, 96% gave the same result within 3%. In the others the lowest resonance moved by up to 60%, or was found on only one grid.", "The pure crystal was relaxed in each method, at 0 K and with no thermal expansion. HSE06's was relaxed in r²SCAN with the hybrid's change in the forces and stress added, as found in a supercell of 72 atoms.", "Its harmonic force constants come from moving each atom by ±0.02 Å, in r²SCAN in a supercell of 144 atoms. HSE06's and PBEsol's are those, plus the method's own difference from r²SCAN in 72 atoms. Each supercell has one k-point, away from Γ, and a cutoff of 420 eV. The dipoles' long-range part has VASP's Born charges in PBEsol, and the electronic permittivity in r²SCAN from our DFT code. It's multiplied by 1.03 in HSE06 and 0.92 in PBEsol, as fitted to their distant force constants.", "Its third- and fourth-order constants were fitted to the forces in small, randomly shaken supercells, in r²SCAN and in PBEsol. HSE06 has no fit of its own. It takes r²SCAN's, with the third order multiplied by 1.02, the ratio of the two methods' cubic forces in one shaken supercell.", "The conductivity is the lattice's alone, with three-phonon, four-phonon and natural isotope scattering, and is a mean over directions unless one is named. Relaxation times were summed over a mesh of 2,197 wavevectors, except in the three lowest branches, which our own script summed over 6,000 distinct ones that crowd towards Γ. There the three- and four-phonon rates are interpolated, with the three-phonon ones near Γ calculated on meshes two and four times as fine. For longer waves than were calculated, both are taken to fall as the square of the frequency. What the full solution of the Boltzmann equation adds to the relaxation times' result was taken from a mesh of 125 wavevectors, and the tunnelling between branches was added."], "known_error": "This method missed our pass mark against measurements at 300 K. For 11 impurities that give few free carriers, r²SCAN's added thermal resistivity is typically off by a factor of 1.6, either way, where the mark was 1.5. The worst three are off by 2.5 to 3, and the conductivity itself typically by 22%. Of 21 pairs of their samples that differ clearly, 15 are in the right order. A twelfth impurity gave no result. No oxide is in that check. It's much worse for dopants that give free carriers. For five in Si, 3C-SiC and GaN, the measured added resistivity is typically four times r²SCAN's, and can be far more, probably because the carriers' own scattering is left out. So these values aren't those of a crystal with that many free carriers. The change in the force constants is cut off beyond the nearest atoms, in every method alike. Against r²SCAN's own forces for a frozen sound wave, on ten dopants, that put the bonds' part of the scattering off by about 10% in the middle of the acoustic band, and by a typical factor of 1.5 (2.7 at worst) at the lowest frequencies tested, either way. Against published calculations of 12 defects, r²SCAN's added resistivity is within 40% for nine. For three shallow dopants it's about two to four times smaller than theirs, which we haven't explained."}, "results": {"r²SCAN": {"mean_conductivity_at_300_K_without_free_carriers_W_per_m_K": {"pure": 13.1, "1e17 per cm³": 13.1, "1e18 per cm³": 13.1, "1e19 per cm³": 13.0, "1e20 per cm³": 12.6, "1e21 per cm³": 10.0}, "defects_per_cm3_that_lower_it_by": {"a tenth": 3e+20, "half": "over 1e21"}, "with_1e20_defects_per_cm3": {"fall_at_300_K_percent": 3.9, "added_thermal_resistivity_at_300_K_m_K_per_kW": 3.1, "conductivity_at_300_K_with_part_of_the_scattering_W_per_m_K": {"the change of mass alone": 13.1, "the change of the bonds alone": 12.6}, "other_conductivities_W_per_m_K": {"along a, at 300 K": {"pure": 13.1, "with_defects": 12.6}, "along b, at 300 K": {"pure": 14.9, "with_defects": 14.3}, "across a and b, at 300 K": {"pure": 11.2, "with_defects": 10.8}, "at 200 K": {"pure": 21.7, "with_defects": 20.3}, "at 400 K": {"pure": 9.51, "with_defects": 9.26}, "at 600 K": {"pure": 6.32, "with_defects": 6.22}, "with boundaries that limit free paths to 20 nm, at 300 K": {"pure": 5.41, "with_defects": 5.19}, "with boundaries that limit free paths to 100 nm, at 300 K": {"pure": 8.42, "with_defects": 8.04}, "with boundaries that limit free paths to 1000 nm, at 300 K": {"pure": 11.4, "with_defects": 10.9}}, "below_which_half_of_the_heat_is_carried_by_relaxation_times_at_300_K": {"frequency_THz": {"pure": 2.3}, "free_path_nm": {"pure": 41}}, "mean_scattering_rates_of_phonons_at_300_K_per_ns": {"1.5 THz": {"by_the_defects": 0.36, "by_their_mass_alone": 0.00035, "by_their_bonds_alone": 0.36, "in_the_pure_crystal": 40}, "2 THz": {"by_the_defects": 1.2, "by_their_mass_alone": 0.0011, "by_their_bonds_alone": 1.2, "in_the_pure_crystal": 61}, "3 THz": {"by_the_defects": 7.6, "by_their_mass_alone": 0.0061, "by_their_bonds_alone": 7.7, "in_the_pure_crystal": 120}, "4 THz": {"by_the_defects": 19, "by_their_mass_alone": 0.045, "by_their_bonds_alone": 19, "in_the_pure_crystal": 180}, "6 THz": {"by_the_defects": 34, "by_their_mass_alone": 0.78, "by_their_bonds_alone": 28, "in_the_pure_crystal": 330}, "8 THz": {"by_the_defects": 52, "by_their_mass_alone": 9.2, "by_their_bonds_alone": 46, "in_the_pure_crystal": 670}}}, "lowest_resonance": {"frequency_THz": 6.7}, "the_guest's_neighbours": [{"to": "1 Hf", "distance_Å": 2.14, "stretching_constant_eV_per_Å2": 4.0}, {"to": "1 Hf", "distance_Å": 2.17, "stretching_constant_eV_per_Å2": 2.6}, {"to": "1 Hf", "distance_Å": 2.27, "stretching_constant_eV_per_Å2": 1.1}, {"to": "1 O", "distance_Å": 2.47, "stretching_constant_eV_per_Å2": 3.9}, {"to": "1 O", "distance_Å": 2.53, "stretching_constant_eV_per_Å2": 3.5}], "O's_neighbours_in_the_pure_crystal": [{"to": "1 Hf", "distance_Å": 2.03, "stretching_constant_eV_per_Å2": 7.6}, {"to": "1 Hf", "distance_Å": 2.04, "stretching_constant_eV_per_Å2": 6.7}, {"to": "1 Hf", "distance_Å": 2.13, "stretching_constant_eV_per_Å2": 3.9}, {"to": "1 O", "distance_Å": 2.52, "stretching_constant_eV_per_Å2": 4.9}, {"to": "1 O", "distance_Å": 2.56, "stretching_constant_eV_per_Å2": 4.6}], "principal_stiffnesses_against_moving_that_atom_alone_eV_per_Å2": {"F": [3.2, 8.9, 15.8], "O in the pure crystal": [5.1, 15.2, 26.8]}}, "HSE06": {"mean_conductivity_at_300_K_without_free_carriers_W_per_m_K": {"pure": 13.0, "1e17 per cm³": 13.0, "1e18 per cm³": 13.0, "1e19 per cm³": 13.0, "1e20 per cm³": 12.5, "1e21 per cm³": 9.96}, "defects_per_cm3_that_lower_it_by": {"a tenth": 2.9e+20, "half": "over 1e21"}, "with_1e20_defects_per_cm3": {"fall_at_300_K_percent": 4.0, "added_thermal_resistivity_at_300_K_m_K_per_kW": 3.2, "conductivity_at_300_K_with_part_of_the_scattering_W_per_m_K": {"the change of mass alone": 13.0, "the change of the bonds alone": 12.6}, "other_conductivities_W_per_m_K": {"along a, at 300 K": {"pure": 13.2, "with_defects": 12.7}, "along b, at 300 K": {"pure": 14.6, "with_defects": 14.0}, "across a and b, at 300 K": {"pure": 11.4, "with_defects": 10.9}, "at 200 K": {"pure": 21.7, "with_defects": 20.2}, "at 400 K": {"pure": 9.49, "with_defects": 9.23}, "at 600 K": {"pure": 6.31, "with_defects": 6.21}, "with boundaries that limit free paths to 20 nm, at 300 K": {"pure": 5.4, "with_defects": 5.17}, "with boundaries that limit free paths to 100 nm, at 300 K": {"pure": 8.4, "with_defects": 8.0}, "with boundaries that limit free paths to 1000 nm, at 300 K": {"pure": 11.3, "with_defects": 10.8}}, "below_which_half_of_the_heat_is_carried_by_relaxation_times_at_300_K": {"frequency_THz": {"pure": 2.3}, "free_path_nm": {"pure": 41}}, "mean_scattering_rates_of_phonons_at_300_K_per_ns": {"1.5 THz": {"by_the_defects": 0.37, "by_their_mass_alone": 0.00033, "by_their_bonds_alone": 0.37, "in_the_pure_crystal": 40}, "2 THz": {"by_the_defects": 1.3, "by_their_mass_alone": 0.001, "by_their_bonds_alone": 1.3, "in_the_pure_crystal": 61}, "3 THz": {"by_the_defects": 7.7, "by_their_mass_alone": 0.0055, "by_their_bonds_alone": 7.8, "in_the_pure_crystal": 120}, "4 THz": {"by_the_defects": 19, "by_their_mass_alone": 0.042, "by_their_bonds_alone": 19, "in_the_pure_crystal": 190}, "6 THz": {"by_the_defects": 36, "by_their_mass_alone": 0.76, "by_their_bonds_alone": 30, "in_the_pure_crystal": 330}, "8 THz": {"by_the_defects": 53, "by_their_mass_alone": 9.3, "by_their_bonds_alone": 47, "in_the_pure_crystal": 670}}}, "lowest_resonance": {"frequency_THz": 6.7}, "the_guest's_neighbours": [{"to": "1 Hf", "distance_Å": 2.14, "stretching_constant_eV_per_Å2": 3.7}, {"to": "1 Hf", "distance_Å": 2.17, "stretching_constant_eV_per_Å2": 2.2}, {"to": "1 Hf", "distance_Å": 2.27, "stretching_constant_eV_per_Å2": 0.9}, {"to": "1 O", "distance_Å": 2.47, "stretching_constant_eV_per_Å2": 4.0}, {"to": "1 O", "distance_Å": 2.52, "stretching_constant_eV_per_Å2": 3.7}], "O's_neighbours_in_the_pure_crystal": [{"to": "1 Hf", "distance_Å": 2.03, "stretching_constant_eV_per_Å2": 7.2}, {"to": "1 Hf", "distance_Å": 2.04, "stretching_constant_eV_per_Å2": 6.5}, {"to": "1 Hf", "distance_Å": 2.12, "stretching_constant_eV_per_Å2": 4.1}, {"to": "1 O", "distance_Å": 2.52, "stretching_constant_eV_per_Å2": 5.0}, {"to": "1 O", "distance_Å": 2.55, "stretching_constant_eV_per_Å2": 5.0}], "principal_stiffnesses_against_moving_that_atom_alone_eV_per_Å2": {"F": [3.2, 8.8, 15.7], "O in the pure crystal": [5.2, 15.7, 27.0]}}, "PBEsol": {"mean_conductivity_at_300_K_without_free_carriers_W_per_m_K": {"pure": 13.2, "1e17 per cm³": 13.2, "1e18 per cm³": 13.2, "1e19 per cm³": 13.2, "1e20 per cm³": 12.7, "1e21 per cm³": 10.2}, "defects_per_cm3_that_lower_it_by": {"a tenth": 3.1e+20, "half": "over 1e21"}, "with_1e20_defects_per_cm3": {"fall_at_300_K_percent": 3.8, "added_thermal_resistivity_at_300_K_m_K_per_kW": 3.0, "conductivity_at_300_K_with_part_of_the_scattering_W_per_m_K": {"the change of mass alone": 13.2, "the change of the bonds alone": 12.7}, "other_conductivities_W_per_m_K": {"along a, at 300 K": {"pure": 13.0, "with_defects": 12.5}, "along b, at 300 K": {"pure": 15.4, "with_defects": 14.8}, "across a and b, at 300 K": {"pure": 11.3, "with_defects": 10.9}, "at 200 K": {"pure": 22.2, "with_defects": 20.8}, "at 400 K": {"pure": 9.56, "with_defects": 9.31}, "at 600 K": {"pure": 6.33, "with_defects": 6.23}, "with boundaries that limit free paths to 20 nm, at 300 K": {"pure": 5.37, "with_defects": 5.15}, "with boundaries that limit free paths to 100 nm, at 300 K": {"pure": 8.44, "with_defects": 8.06}, "with boundaries that limit free paths to 1000 nm, at 300 K": {"pure": 11.4, "with_defects": 11.0}}, "below_which_half_of_the_heat_is_carried_by_relaxation_times_at_300_K": {"frequency_THz": {"pure": 2.3}, "free_path_nm": {"pure": 42}}, "mean_scattering_rates_of_phonons_at_300_K_per_ns": {"1.5 THz": {"by_the_defects": 0.36, "by_their_mass_alone": 0.00037, "by_their_bonds_alone": 0.36, "in_the_pure_crystal": 40}, "2 THz": {"by_the_defects": 1.2, "by_their_mass_alone": 0.0011, "by_their_bonds_alone": 1.2, "in_the_pure_crystal": 60}, "3 THz": {"by_the_defects": 7.5, "by_their_mass_alone": 0.0074, "by_their_bonds_alone": 7.5, "in_the_pure_crystal": 120}, "4 THz": {"by_the_defects": 19, "by_their_mass_alone": 0.057, "by_their_bonds_alone": 18, "in_the_pure_crystal": 180}, "6 THz": {"by_the_defects": 33, "by_their_mass_alone": 0.86, "by_their_bonds_alone": 27, "in_the_pure_crystal": 320}, "8 THz": {"by_the_defects": 50, "by_their_mass_alone": 8.7, "by_their_bonds_alone": 42, "in_the_pure_crystal": 670}}}, "lowest_resonance": {"frequency_THz": 6.6}, "the_guest's_neighbours": [{"to": "1 Hf", "distance_Å": 2.14, "stretching_constant_eV_per_Å2": 3.8}, {"to": "1 Hf", "distance_Å": 2.17, "stretching_constant_eV_per_Å2": 2.3}, {"to": "1 Hf", "distance_Å": 2.26, "stretching_constant_eV_per_Å2": 1.2}, {"to": "1 O", "distance_Å": 2.47, "stretching_constant_eV_per_Å2": 3.7}, {"to": "1 O", "distance_Å": 2.53, "stretching_constant_eV_per_Å2": 3.4}], "O's_neighbours_in_the_pure_crystal": [{"to": "1 Hf", "distance_Å": 2.03, "stretching_constant_eV_per_Å2": 7.2}, {"to": "1 Hf", "distance_Å": 2.04, "stretching_constant_eV_per_Å2": 6.7}, {"to": "1 Hf", "distance_Å": 2.12, "stretching_constant_eV_per_Å2": 4.1}, {"to": "1 O", "distance_Å": 2.52, "stretching_constant_eV_per_Å2": 4.6}, {"to": "1 O", "distance_Å": 2.56, "stretching_constant_eV_per_Å2": 4.5}], "principal_stiffnesses_against_moving_that_atom_alone_eV_per_Å2": {"F": [3.0, 8.4, 15.3], "O in the pure crystal": [4.8, 14.6, 26.2]}}}, "agreement": "At 300 K, 1e20 of these defects per cm³ lower the mean conductivity by 3.9% in r²SCAN, 4% in HSE06 and 3.8% in PBEsol. So the methods agree closely on the added resistivity, whose largest value is 1.05 times the smallest. Beside that of the O that it replaces, the guest's mean stiffness is 41% lower in r²SCAN, 42% lower in HSE06 and 41% lower in PBEsol. In every method the change of the bonds alone scatters more than that of mass. The lowest resonance is at 6.7 THz in r²SCAN, 6.7 THz in HSE06 and 6.6 THz in PBEsol.", "structure": {"host": {"cell_in_Å": {"r²SCAN": {"a": 5.09, "b": 5.158, "c": 5.266, "β": 99.473}, "HSE06": {"a": 5.091, "b": 5.147, "c": 5.263, "β": 99.523}, "PBEsol": {"a": 5.075, "b": 5.156, "c": 5.243, "β": 99.625}}, "sites_in_r²SCAN": [["Hf", "4e", 0.2237, 0.0417, 0.2922], ["O", "4e", 0.0523, 0.7422, 0.5209], ["O", "4e", 0.4295, 0.1655, 0.6568]], "starting_structure": "a measured one from the Crystallography Open Database"}, "the_guest's_place_in_r²SCAN_as_fractions_of_the_cell": [0.44, 0.167, 0.665], "nearby_atoms_in_r²SCAN_in_Å_from_the_guest_with_x_along_a_and_y_in_the_plane_of_a_and_b": [["F", 0.0, 0.0, 0.0], ["Hf", 1.8, -1.14, 0.24], ["Hf", -1.28, 1.6, 0.71], ["Hf", -0.81, -0.69, -2.01], ["O", -2.24, 0.48, -0.94], ["O", 0.94, -1.7, -1.63], ["O", -0.47, 0.84, 2.52], ["O", 0.51, 2.53, 0.89], ["O", 0.51, -2.53, 0.94], ["O", 0.37, 0.85, -2.6], ["O", 2.31, 0.37, 1.62], ["O", 2.73, 0.45, -0.96], ["O", -1.82, -2.17, -0.75], ["O", -2.79, 0.4, 1.64]]}, "notes": {"on all the methods": ["These values are for this defect alone, spread at random, with no clusters or precipitates. The higher concentrations may be far more than the crystal can dissolve.", "A charged defect comes with free carriers or with other defects that balance its charge, and their own scattering is left out, as is any heat that carriers conduct. For a shallow dopant, the free carriers can scatter more than the dopant does.", "The charge's pull on the ions is included only within the supercell. In 16 tests in r²SCAN, carrying it on to 11 Å by Coulomb's law typically raised the added resistivity by about 10% (from −4 to +21%), so it's probably a little low here, unless other charges screen that pull. The rates at the lowest frequencies typically rose by half, and at most nearly threefold, while some others fell. In 56 more tests it moved the lowest resonance by over 10% in about a tenth, and at most by a factor of two.", "Spin–orbit coupling is left out.", "In r²SCAN, the added resistivity at 1e20 per cm³ changes by 0.7% without the finest mesh of wavevectors, by relaxation times, and by 1.3% if the second neighbours' own force constants come from the strain alone.", "One of the pure crystal's shear moduli can be found from its long waves in two ways, which elasticity requires to agree. As speeds of sound, they differ by 9% in r²SCAN, probably from errors in the supercell's most distant force constants. ", "The fit of r²SCAN's third-order constants leaves 9.4% of the cubic forces unexplained, against 3 to 6% in most of our crystals, so the pure crystal's scattering is less sure.", "The pure crystal's own force constants and scattering rates were calculated once beforehand, in 731 core-hours, which the runs below leave out.", "VASP prints its BRMIX warning once in a charged cell's first, rough run, since that starts from neutral atoms' density. That one is harmless."]}, "run_times": ["r²SCAN relaxation in VASP (72 atoms): 387 s on 16 vCPUs (Intel Xeon).", "r²SCAN force constants in VASP, 3 runs (72 atoms): 1,815 to 2,759 s each on 16 vCPUs (AMD EPYC).", "the change in the force constants, and the supercell's stability, 4 runs: 1 to 2 s each on 4 vCPUs (AMD EPYC, Intel Xeon).", "r²SCAN relaxation in VASP (144 atoms): 847 s on 32 vCPUs (AMD EPYC).", "r²SCAN force constants in VASP, 3 runs (144 atoms): 1,548 to 2,850 s each on 32 vCPUs (AMD EPYC, Intel Xeon).", "the T-matrix, and the Boltzmann equation in phono3py, 3 runs: 164 to 195 s each on 16 vCPUs (AMD EPYC).", "the scattering's phase shifts, for any resonances, 3 runs: 68 to 70 s each on 16 vCPUs (AMD EPYC).", "HSE06 relaxation in VASP (72 atoms): 838 s on 16 vCPUs (AMD EPYC).", "HSE06 force constants in VASP, 6 runs (72 atoms): 2,084 to 2,899 s each on 16 vCPUs (AMD EPYC, Intel Xeon).", "PBEsol relaxation in VASP (72 atoms): 169 s on 16 vCPUs (AMD EPYC).", "PBEsol force constants in VASP (72 atoms): 1,535 s on 16 vCPUs (AMD EPYC)."]}